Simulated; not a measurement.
{"formula": "K2NpBr2Cl4", "space_group": "I4/mmm", "property": "Mössbauer parameters", "of": {"nucleus": "237Np"}, "method": {"name": "r²SCAN", "program": "dft", "known_error": "In our tests its isomer shifts missed 6 measured ones by 6 mm/s on average, of a range of 92."}, "notes": ["The parameters are for atoms at rest. They are calculated with harder PAW data than usual. Velocities are for the γ ray of 59.54 keV. They are calculated without the U, on the structure and in the magnetic order that r²SCAN+U gave. The coupling is eQVzz, for the ground level's tabulated quadrupole moment Q of +3886 mb (Stone, IAEA, INDC(NDS)-0833, 2021).", "The isomer shift is against NpAl₂, from the density at the nucleus by a straight line that is fitted to the measured shifts of 6 sites. So few sites, of which only one is in a metal, make the known error itself unsure. The one of Np(VI) was missed by 16 mm/s when it was left out of the fit. We haven't compared this nucleus's calculated couplings with measured ones.", "Spin–orbit coupling is left out, which can move the gradients at and beside Np. In our tests it moved some heavy elements' by next to nothing, and Bi's in Bi₂Se₃ by over half.", "The gradients are those of the magnetic state, whose order, uneven filling of the orbitals or slight distortion can give a site a gradient or an asymmetry that the structure's symmetry forbids.", "The remaining notes are on the crystal's structure and ground state.", "The ground state's moments on neptunium are the spins alone, without the orbital moments that spin–orbit coupling brings. The real moments on neptunium, and their order, may be quite different, or they may vanish.", "With spin–orbit coupling a gap in r²SCAN+U is usually too narrow, so it needn't be nearer the real one than the gap without.", "r²SCAN+U can choose the wrong magnetic order, or give one to a crystal that really has none."], "caution": "The crystal's structure or ground state is in some doubt; see the notes after the results.", "structure": {"cell": {"a": 7.325, "c": 10.893}, "sites": [["K", "4d", 0, 0.5, 0.25], ["Np", "2a", 0, 0, 0], ["Br", "4e", 0, 0, 0.2551], ["Cl", "8h", 0.2501, 0.2501, 0]], "relaxed_in": "r²SCAN+U (U = 1 eV on Np)", "starting_structure": "a calculated one from the Alexandria database"}, "values": {"sites": {"Np": {"isomer_shift_mm_per_s": -5, "quadrupole_coupling_mm_per_s": null}}}, "ground_state": {"method": "r²SCAN+U", "program": "dft", "energy_above_hull_meV_per_atom": 36, "magnetic_order": "antiferromagnetic", "kind_of_order_is_decided_in_this_method": false}, "notes_on_the_results": {"notes": ["At Np the calculation gives a quadrupole coupling eQVzz of +29.81 mm/s, from Vzz = +15.2 along c (towards a neighbouring Br) and η = 0, with Vzz in 10²¹ V/m².", "No quadrupole coupling is given as a value, since the f shell may be partly filled, and this calculation can't be relied on for which of its orbitals are filled.", "No hyperfine field is given, since at Np it usually comes mostly from the 5f electrons' orbital moment, which needs spin–orbit coupling.", "The remaining notes are on the crystal's structure and ground state.", "The magnetic order is undecided, since the lowest states are too close to rank with confidence. The spins lie 7.3 Å or more apart and hardly couple, so they would be paramagnetic at all but the lowest temperatures.", "The gap depends on the order: in r²SCAN+U and on the same k-points, another state, with a net moment of 3.0 μB per formula unit, has a gap that is 0.18 eV narrower.", "The electrons with a U may settle in several states, and this is the lowest that a search found in this cell."]}, "run_times": {"this_property": ["r²SCAN single point (18 atoms, 36 k-points, spin-polarised): 83 s on 4 vCPUs (Intel Xeon).", "r²SCAN single point (18 atoms, 64 k-points, spin-polarised): 28 s on 16 vCPUs (Intel Xeon).", "r²SCAN single point with electric field gradients (18 atoms, 64 k-points, spin-polarised, 800 eV cutoff): 2.3 min on 16 vCPUs (Intel Xeon).", "Together these used 49 vCPU-minutes."]}}